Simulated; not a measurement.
{"material": "amorphous SiO₂/largely crystalline HfO₂ with an oxide layer of Ce", "family": "dipole layers between amorphous silica and largely crystalline hafnia", "design": {"dopant": "Ce", "codopant": null, "share": 50}, "added_cations_1e14_per_cm2": {"Ce": 7.26}, "method": "Learned potentials made this structure. NEP89 quenched the two films, and PET-MAD relaxed them, and then, with every mass set to 25 u, melted the middle of the stack at 5000 K, held it at 3200 K for 4.5 ps, cooled it to 1400 K in 9 ps and then to 100 K, and relaxed it. r²SCAN at 500 eV (PAW, Γ point, dipole correction) then relaxed it for up to 12 steps, towards 0.12 eV/Å. Atoms tagged 0 stayed where the potentials put them, and those tagged 2 moved as one body. The undoped stacks' and crystalline oxides' values were calculated beforehand in the DFT code, with the same PAW files. A threshold shift is the vacuum step of a blank, which is the same stack with a layer of HfO₂, less this stack's.", "check_against_measurements": "This method missed its check: for six elements, differences between mean shifts were 0.32 V off, where 0.25 was allowed and predicting no change gives 0.44. That supports a large change's direction, and not its size. The other quantities are unchecked. No measured shift was compared for Ce.", "limits": "There is no silicon channel, gate metal or fixed charge, and the layer was put at the interface by hand. The potentials have no explicit long-range electrostatics. PET-MAD's energies favour large dipoles more than r²SCAN's do, so it probably exaggerates differences between layers. The slab's free faces can set its gap. The melt's height is fixed by an assumed volume for each oxide, which the added thickness mostly repeats.", "note": "This is one small glass. Its step scatters from glass to glass by 0.6 to 1.2 V, depending on the layer, so only the mean of many is a prediction. A state's shares are as the DFT code divides it among the atoms, and another division would give other shares.", "zero_of_the_shifts": "The blank only adds HfO₂ to HfO₂, which should shift nothing, yet its vacuum step lies 0.26 ± 0.05 V from that of the stack with no layer, for an unknown cause. So the zero of these shifts is unsure by about that much, and those from the blank were mostly more negative than the measured ones.", "threshold_shift_of_all_cells_V": {"mean": -0.481, "standard_error": 0.057, "cells": 124, "mean_from_the_stack_with_no_layer": -0.22}, "r2SCAN": {"vacuum_step_hafnia_less_silica_eV": -0.97, "slab_gap_eV": 1.416, "highest_filled_state_shares": {"O": 0.95, "Si": 0.0, "Hf": 0.03, "Ce": 0.02}, "lowest_empty_state_shares": {"O": 0.04, "Si": 0.0, "Hf": 0.0, "Ce": 0.95}, "threshold_shift_V": -0.954, "largest_force_left_eV_per_angstrom": 0.076, "dopants": {"Ce": {"effective_coordination_number": 4.79, "oxygen_bond_angstrom": 2.205, "share_of_its_oxygens_on_Si": 0.24, "share_of_its_oxygens_on_Hf": 0.69}}, "Si_O_Si_bridges": 44, "oxygens_on_one_Si": 8, "O_O_bonds": 0}, "structure_from_the_learned_potentials": {"cell_angstrom": [10.5, 10.5, 29.0], "elements": "O O O O O Si O Si O O O O Si O Si O Si O Si O O O O Si O Si Si Si O Si O O O Si O Si Si O Si Si O O Si O O Si O Si O O O O O O O Si Si O O O O Si O O O O O O Si O O Si O O O O Hf O Hf Hf Hf Hf O O O O O O O Hf O O O O O O Hf O Hf Hf O O O O O O Hf O O O O Hf O Hf O O O Hf O Hf O O O O Hf O O O O O Hf Hf Hf O O Hf Hf O O Hf O Hf Hf Hf Ce O O Ce O O O Ce Ce Ce O O Ce O O O O O O O Ce O O Ce", "tags": "111010001010100110011111111010010001111111010010001100111010000001000010112111222221212221211121221211112122112121212222221122122212111112112112111111111111111111111111", "positions_angstrom": [[5.17, 1.12, 10.322], [2.154, 7.881, 9.776], [5.179, 6.805, 10.254], [7.817, 4.798, 7.815], [2.166, 2.129, 11.785], [1.522, 1.25, 6.064], [5.402, 3.393, 7.558], [4.64, 0.647, 6.195], [6.142, 10.281, 12.721], [2.52, 8.545, 5.244], [4.013, 4.58, 9.639], [1.077, 5.396, 6.545], [4.885, 10.483, 9.223], [9.558, 6.74, 7.776], [8.636, 4.002, 6.659], [9.564, 0.91, 9.136], [3.125, 7.312, 12.978], [3.071, 0.876, 5.95], [10.462, 2.067, 8.417], [5.149, 9.588, 15.1], [1.801, 8.148, 12.446], [7.581, 6.972, 9.295], [3.656, 0.379, 13.158], [9.921, 5.421, 11.373], [10.138, 1.52, 11.626], [1.08, 8.124, 10.979], [4.809, 9.746, 13.533], [1.106, 8.886, 5.961], [8.814, 5.719, 12.476], [4.436, 5.568, 5.563], [0.708, 10.421, 5.501], [0.717, 2.845, 9.627], [4.964, 9.688, 5.562], [10.241, 6.297, 6.357], [1.336, 2.779, 5.458], [7.532, 9.472, 12.267], [4.505, 5.505, 10.92], [8.19, 10.38, 11.08], [2.579, 1.677, 13.339], [9.682, 0.27, 10.635], [3.35, 6.054, 11.941], [9.282, 4.984, 9.932], [2.011, 4.146, 6.091], [0.214, 9.503, 10.739], [1.316, 8.785, 7.588], [4.153, 4.334, 8.043], [7.286, 0.833, 15.209], [5.995, 3.208, 6.034], [0.04, 7.7, 5.579], [4.352, 5.691, 7.184], [0.158, 6.81, 11.017], [0.352, 4.149, 11.836], [7.597, 3.036, 5.928], [9.241, 5.176, 5.689], [3.3, 10.053, 9.269], [0.747, 2.694, 11.232], [6.437, 7.793, 10.089], [9.753, 3.099, 7.4], [7.043, 8.093, 11.573], [5.626, 4.54, 5.169], [3.855, 8.33, 7.483], [4.02, 8.399, 5.853], [4.667, 7.1, 5.117], [5.421, 1.825, 5.43], [1.115, 1.322, 7.609], [5.886, 9.187, 9.43], [2.792, 3.655, 7.444], [5.012, 0.698, 7.779], [2.661, 8.774, 8.505], [3.067, 4.83, 5.049], [3.668, 2.798, 13.766], [8.626, 5.834, 8.744], [5.772, 5.744, 20.331], [4.139, 4.598, 18.607], [2.296, 2.052, 23.95], [6.634, 1.54, 17.576], [7.414, 1.529, 19.41], [4.021, 1.597, 18.93], [7.546, 8.45, 23.523], [2.294, 5.864, 22.428], [0.545, 8.451, 23.525], [0.546, 3.2, 23.525], [7.546, 6.977, 22.135], [7.08, 2.59, 12.9], [0.545, 9.702, 21.941], [2.37, 6.149, 20.182], [0.546, 1.729, 22.135], [5.796, 7.305, 23.949], [0.546, 4.452, 21.942], [7.144, 6.585, 16.833], [9.293, 9.744, 23.896], [0.854, 8.117, 16.616], [7.626, 6.972, 18.913], [4.874, 9.979, 17.651], [9.294, 2.052, 23.949], [6.336, 6.024, 15.035], [4.046, 8.45, 23.526], [7.544, 1.727, 22.135], [7.542, 4.823, 19.646], [5.795, 5.864, 22.427], [5.494, 4.566, 11.798], [0.285, 4.767, 18.136], [9.038, 6.31, 15.79], [7.602, 9.916, 18.557], [2.295, 7.303, 23.951], [9.398, 5.505, 20.35], [5.794, 0.614, 22.424], [9.295, 7.303, 23.95], [5.925, 0.422, 20.364], [5.24, 7.152, 17.403], [4.043, 4.45, 21.944], [4.123, 10.064, 19.638], [7.545, 9.701, 21.939], [1.042, 1.112, 16.328], [4.043, 9.7, 21.942], [2.396, 2.676, 16.611], [2.293, 9.745, 23.899], [2.294, 0.615, 22.426], [0.546, 6.978, 22.136], [9.295, 0.615, 22.424], [5.795, 2.054, 23.95], [5.794, 4.496, 23.901], [6.243, 3.137, 19.865], [4.762, 3.728, 16.036], [7.545, 3.199, 23.525], [4.045, 1.728, 22.136], [7.838, 4.768, 17.597], [4.045, 6.976, 22.139], [7.543, 4.451, 21.942], [2.292, 4.495, 23.902], [6.691, 10.107, 16.699], [9.296, 5.864, 22.426], [7.298, 8.613, 19.962], [9.185, 0.546, 20.358], [8.535, 3.785, 14.716], [4.02, 3.317, 20.003], [4.231, 6.581, 19.132], [9.295, 4.493, 23.898], [2.31, 0.198, 20.374], [9.67, 4.398, 16.374], [5.796, 9.745, 23.898], [0.195, 3.863, 19.912], [0.412, 10.221, 19.79], [4.045, 3.199, 23.526], [0.983, 6.952, 18.616], [0.907, 4.796, 15.409], [2.733, 10.47, 16.179], [2.9, 4.722, 15.748], [7.767, 8.466, 16.282], [8.592, 9.332, 13.447], [2.978, 8.482, 18.804], [9.787, 8.303, 15.202], [8.915, 1.568, 14.353], [7.168, 4.928, 13.584], [8.878, 3.042, 19.576], [4.374, 8.355, 12.844], [4.402, 1.851, 16.814], [5.368, 8.345, 19.93], [9.928, 2.401, 16.217], [0.592, 0.731, 18.178], [2.755, 6.391, 17.376], [1.254, 1.462, 14.178], [2.032, 3.159, 20.097], [3.014, 6.902, 14.529], [5.284, 2.238, 12.1], [10.227, 8.422, 19.425], [10.054, 10.372, 15.488], [3.38, 8.478, 16.497]]}, "structure_after_r2SCAN": {"cell_angstrom": [10.5, 10.5, 29.0], "elements": "O O O O O Si O Si O O O O Si O Si O Si O Si O O O O Si O Si Si Si O Si O O O Si O Si Si O Si Si O O Si O O Si O Si O O O O O O O Si Si O O O O Si O O O O O O Si O O Si O O O O Hf O Hf Hf Hf Hf O O O O O O O Hf O O O O O O Hf O Hf Hf O O O O O O Hf O O O O Hf O Hf O O O Hf O Hf O O O O Hf O O O O O Hf Hf Hf O O Hf Hf O O Hf O Hf Hf Hf Ce O O Ce O O O Ce Ce Ce O O Ce O O O O O O O Ce O O Ce", "tags": "111010001010100110011111111010010001111111010010001100111010000001000010112111222221212221211121221211112122112121212222221122122212111112112112111111111111111111111111", "positions_angstrom": [[5.228, 1.086, 10.284], [2.169, 7.825, 9.738], [5.136, 6.87, 10.143], [7.817, 4.798, 7.815], [2.295, 2.229, 11.618], [1.522, 1.25, 6.064], [5.402, 3.393, 7.558], [4.64, 0.647, 6.195], [6.305, 10.349, 12.699], [2.52, 8.545, 5.244], [4.0, 4.597, 9.636], [1.077, 5.396, 6.545], [4.896, 10.457, 9.197], [9.558, 6.74, 7.776], [8.636, 4.002, 6.659], [9.586, 0.91, 9.155], [3.254, 7.43, 12.942], [3.071, 0.876, 5.95], [10.462, 2.067, 8.417], [5.239, 9.759, 15.036], [1.929, 8.224, 12.379], [7.577, 6.969, 9.268], [3.791, 0.485, 13.048], [9.924, 5.417, 11.395], [10.282, 1.495, 11.626], [1.134, 8.102, 10.964], [4.926, 9.872, 13.462], [1.106, 8.886, 5.961], [8.785, 5.694, 12.468], [4.436, 5.568, 5.563], [0.708, 10.421, 5.501], [0.704, 2.893, 9.595], [4.964, 9.688, 5.562], [10.241, 6.297, 6.357], [1.336, 2.779, 5.458], [7.614, 9.421, 12.249], [4.562, 5.552, 10.864], [8.296, 10.392, 11.133], [2.866, 1.884, 13.132], [9.776, 0.263, 10.643], [3.503, 6.104, 11.992], [9.309, 5.015, 9.935], [2.011, 4.146, 6.091], [0.273, 9.476, 10.697], [1.316, 8.785, 7.588], [4.153, 4.334, 8.043], [7.445, 1.044, 15.066], [5.995, 3.208, 6.034], [0.04, 7.7, 5.579], [4.352, 5.691, 7.184], [0.223, 6.792, 11.118], [0.35, 4.132, 11.855], [7.597, 3.036, 5.928], [9.241, 5.176, 5.689], [3.314, 10.032, 9.291], [0.818, 2.722, 11.19], [6.434, 7.811, 10.026], [9.753, 3.099, 7.4], [7.027, 8.107, 11.51], [5.626, 4.54, 5.169], [3.855, 8.33, 7.483], [4.02, 8.399, 5.853], [4.667, 7.1, 5.117], [5.421, 1.825, 5.43], [1.115, 1.322, 7.609], [5.936, 9.2, 9.34], [2.792, 3.655, 7.444], [5.012, 0.698, 7.779], [2.661, 8.774, 8.505], [3.067, 4.83, 5.049], [4.101, 2.927, 13.305], [8.626, 5.834, 8.744], [5.734, 5.954, 20.225], [4.17, 4.814, 18.376], [2.339, 2.343, 23.87], [6.748, 1.878, 17.451], [7.494, 1.823, 19.319], [4.123, 1.928, 18.935], [7.589, 8.74, 23.443], [2.337, 6.154, 22.348], [0.588, 8.742, 23.445], [0.589, 3.49, 23.445], [7.589, 7.267, 22.055], [7.41, 2.849, 12.795], [0.588, 9.992, 21.86], [2.426, 6.418, 20.082], [0.589, 2.019, 22.055], [5.839, 7.595, 23.869], [0.589, 4.742, 21.862], [7.256, 6.963, 16.894], [9.336, 10.034, 23.816], [1.097, 8.564, 16.539], [7.644, 7.31, 18.947], [4.958, 10.322, 17.596], [9.337, 2.343, 23.869], [6.653, 6.494, 14.993], [4.089, 8.74, 23.446], [7.587, 2.018, 22.055], [7.581, 5.112, 19.602], [5.838, 6.154, 22.347], [5.68, 4.66, 11.62], [0.414, 5.001, 18.085], [9.346, 6.779, 16.279], [7.669, 10.239, 18.464], [2.338, 7.594, 23.871], [9.464, 5.79, 20.255], [5.837, 0.905, 22.344], [9.338, 7.593, 23.87], [6.028, 0.647, 20.274], [5.305, 7.443, 17.336], [4.086, 4.74, 21.864], [4.169, 10.373, 19.568], [7.588, 9.991, 21.859], [1.22, 1.439, 16.183], [4.086, 9.99, 21.862], [2.476, 3.026, 16.623], [2.336, 10.035, 23.819], [2.337, 0.905, 22.346], [0.588, 7.268, 22.056], [9.338, 0.906, 22.344], [5.838, 2.344, 23.87], [5.837, 4.786, 23.821], [6.306, 3.406, 19.773], [4.769, 4.047, 15.702], [7.588, 3.49, 23.445], [4.088, 2.018, 22.056], [7.843, 5.082, 17.574], [4.088, 7.267, 22.059], [7.586, 4.741, 21.862], [2.335, 4.785, 23.822], [6.743, 10.433, 16.606], [9.338, 6.154, 22.346], [7.29, 9.004, 19.926], [9.242, 0.844, 20.267], [8.45, 4.156, 14.854], [4.079, 3.699, 19.934], [4.257, 6.89, 19.049], [9.338, 4.784, 23.818], [2.347, 0.504, 20.282], [9.728, 4.735, 16.39], [5.839, 10.036, 23.818], [0.261, 4.134, 19.87], [0.468, 10.53, 19.681], [4.088, 3.49, 23.446], [0.968, 7.234, 18.482], [0.868, 5.182, 15.326], [2.939, 10.888, 16.09], [2.87, 5.098, 15.847], [7.867, 8.827, 16.259], [8.655, 9.069, 13.389], [3.05, 8.8, 18.726], [9.874, 8.653, 15.233], [9.027, 2.018, 14.3], [7.049, 5.143, 13.588], [8.938, 3.331, 19.473], [4.496, 8.473, 12.776], [4.532, 2.322, 16.853], [5.382, 8.616, 19.864], [10.097, 2.74, 16.096], [0.639, 0.888, 17.977], [2.807, 6.733, 17.359], [1.635, 1.939, 14.118], [2.102, 3.454, 20.04], [3.127, 7.111, 14.51], [5.655, 2.303, 11.923], [10.306, 8.721, 19.344], [10.272, 10.761, 15.151], [3.447, 8.851, 16.45]]}, "run_times": ["melt and quench of 2 cells with the learned potential PET-MAD, 64 runs (168 atoms): 2,114 to 5,692 s each on 4 vCPUs (AMD EPYC, Intel Xeon).", "r²SCAN relaxation, 128 runs (168 atoms): 595 to 18,327 s each on 16 vCPUs (AMD EPYC, Intel Xeon).", "HSE06 single point, 4 runs (168 atoms): 548 to 1,435 s each on 16 vCPUs (AMD EPYC, Intel Xeon)."]}